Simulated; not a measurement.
{"formula": "PtSi3As2", "space_group": "P1", "property": "point defect", "of": {"defect": "Sn on As's site", "site": ["As", "1a", 0.4394, 0.6853, 0.3144]}, "method": {"name": "HSE06 supercell at one k-point, with the atoms held where r²SCAN left them after a search in PBEsol, and corrected for its size", "program": "VASP 6.6.1, with our DFT code for the band gap and the permittivities, our DFT code for the step to the valence-band top, and pydefect 0.10.1 for the correction", "known_error": "Only two deep acceptors' levels were checked, which were 0.06 and 0.13 eV deeper than measured. Any check of this hybrid's levels against measurement, here or in the notes, used r²SCAN's step from the supercell's highest filled level to the valence-band top. None was repeated with the hybrid's own step, which is used here. That step is calculated in our DFT code, and is taken to be the same in VASP."}, "notes": ["This method can miss carriers that trap themselves on low-spin Co in its oxides, so it may miss one on Pt here, and a shallow level may in truth be deep.", "Only the nearest neighbours are listed, so longer bonds may be left out.", "A shallow level's depth isn't the hybrid's own, since the model takes its mass and permittivity from the study in r²SCAN."], "values": {"host_band_gap_eV": 0.76, "stable_charges": [0, -1], "transition_levels": [{"charges": "0/-1", "above_valence_band_eV": 0.0, "below_conduction_band_eV": 0.76, "kind": "shallow acceptor"}]}, "structure": {"cell": {"a": 4.981, "b": 5.672, "c": 8.334, "alpha": 91.86, "beta": 93.25, "gamma": 108.06}, "sites": [["Pt", "1a", 0, 0, 0], ["Pt", "1a", 0.1417, 0.277, 0.428], ["Si", "1a", 0.1945, 0.7468, 0.8361], ["Si", "1a", 0.3239, 0.0518, 0.2341], ["Si", "1a", 0.4845, 0.312, 0.6563], ["Si", "1a", 0.7251, 0.6182, 0.102], ["Si", "1a", 0.8125, 0.2491, 0.1872], ["Si", "1a", 0.8188, 0.9044, 0.5021], ["As", "1a", 0.3373, 0.4081, 0.9124], ["As", "1a", 0.4394, 0.6853, 0.3144], ["As", "1a", 0.6402, 0.9866, 0.7515], ["As", "1a", 0.9402, 0.5613, 0.5942]], "relaxed_in": "r²SCAN", "starting_structure": "a calculated one from the Alexandria database"}, "ground_state": {"method": "r²SCAN", "program": "our DFT code", "energy_above_hull_meV_per_atom": 0, "magnetic_order": "none"}, "notes_on_the_results": {"notes": ["Charges from +3 to −1 were calculated, in a supercell of 48 atoms whose images lie 10.0 Å apart. There, at one mean-value k-point, away from Γ, VASP relaxed 16 defect structures with PBEsol, and then, with r²SCAN, the best at each charge that the defect held. A relaxation stops, often at its first step in the second functional, once it is predicted to gain under 4 meV more in the first or 8 meV in the second, and that gain is counted. One that runs out of steps may have up to 50 meV left. The size correction (after Kumagai and Oba) uses a static permittivity of 19 to 22 by axis. Of three sites it is on the one that is lowest at a charge of −1, by 0.06 and 0.26 eV in PBEsol. Its other charges were started only there, and on another site its levels may differ. Of the four sites that As has, only three were calculated.", "VASP then ran HSE06 on two of the defect's structures and on the perfect cell, with the atoms held. Those are the states that were stable in r²SCAN or might become so, and the hybrid hasn't tested any other charge. The valence-band top is the perfect cell's highest level, moved by HSE06's own step from its k-point to the true top, and the gap of 0.8 eV is HSE06's by our DFT code. These values leave out spin–orbit coupling, which hardly changes the ground state's gap. The step from the perfect cell's highest filled level to the valence-band top is 0.46 eV, by two HSE06 runs in our DFT code on r²SCAN's structures: the perfect supercell at its one k-point, and the crystal's own cell on a k-mesh. Having only one k-point shifts that level, usually downwards through the exact exchange, and counting the step from it cancels that error.", "As the Fermi level rises through the gap, the defect's charge goes from 0 to −1. (0/−1) is shallow: no deeper state of its hole was found, and a hydrogen-like model with a calculated band mass of 0.31 free-electron masses binds it by under 0.01 eV. No positive state was found to be stable in the gap.", "Counting from the valence-band top, the study from r²SCAN's energies, in the same gap, has (0/−1) shallow, under 0.01 eV from the valence-band top by a hydrogen-like model.", "At a charge of −1, it has 3 Si at 2.52 to 2.56 Å and 1 Pt at 2.62 Å, where As had 3 Si at 2.38 to 2.43 Å and 1 Pt at 2.58 Å.", "The remaining notes are on the crystal's structure and ground state.", "At its size, the gap in r²SCAN is typically 20 to 40% too narrow, by our tests, and can be under half the real one."]}, "run_times": {"this_property": ["Our DFT code, r²SCAN single point (12 atoms, 48 k-points): 9 s on 4 vCPUs (AMD EPYC).", "Our DFT code, HSE06 single point with band energies (12 atoms, 80 k-points, bands at 9 k-points): 7.0 min on 16 vCPUs (Intel Xeon).", "Our DFT code, r²SCAN single point with band energies (12 atoms, 90 k-points, bands at 4 k-points): 41 s on 4 vCPUs (Intel Xeon).", "Our DFT code, r²SCAN DFPT Γ-point phonons, permittivity and Born charges with their ground state (12 atoms, 120 k-points, further k-points of its own for the field's response): 4.0 min on 16 vCPUs (AMD EPYC).", "pydefect, finite-size charge corrections, 19 runs: 2 to 3 s each on 4 vCPUs (AMD EPYC), summing to 43 s.", "Our DFT code, HSE06 single point of the perfect supercell for the step to the valence-band top (48 atoms, 1 k-point): 14 s on 16 vCPUs (Intel Xeon).", "Our DFT code, HSE06 single point with band edges for the step to the valence-band top (12 atoms, 90 k-points): 23 s on 16 vCPUs (Intel Xeon).", "Its runs, timed or not, include those on the perfect crystal, and the semilocal search for the defect's structures."]}}